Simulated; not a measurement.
{"formula": "BiCuMo2O8", "space_group": "P1", "property": "Seebeck coefficient against doping and temperature", "of": {"carriers": "holes"}, "method": {"name": "Boltzmann equation at a constant relaxation time, on r²SCAN's bands with spin–orbit coupling", "program": "The DFT code and BoltzTraP2 26.3.1", "known_error": "In our tests on 18 doped crystals with gaps under 1 eV in r²SCAN, it missed 76 measured coefficients by 24 μV/K in the median, and nine in ten by under 100."}, "notes": ["BoltzTraP2 interpolated the bands from 405 k-points that symmetry leaves distinct, and misses further points near the edges by about 1 meV.", "Each mass is that of one parabolic band with as many holes and the same conductivity or Seebeck coefficient. Those are of the holes alone, and count the undoped crystal's own among them.", "The values without an axis are for grains of all orientations side by side. In so low a symmetry the axes are the conductivity's principal ones, which are found anew at each doping and temperature.", "While one sign of carrier conducts, the coefficient depends on how the relaxation time changes with energy, and not on its length. The second set of values has scattering in proportion to the density of states, which in doped crystals missed measurements by more, nearly always falling short, and sometimes had the wrong sign.", "The highest power factor is sought among the dopings of 10¹⁷ to 10²¹ per cm³ that give the coefficient the carriers' own sign, and leave the Fermi level within 0.5 eV of the gap.", "Doping only moves the Fermi level in the static crystal's bands, which is crude at 10²¹ per cm³. Phonon drag and polarons are left out, and whether the crystal can be so doped or so heated isn't calculated.", "The remaining notes are on the crystal's structure and ground state.", "r²SCAN binds monovalent Cu in oxides too weakly against divalent Cu and the metal, by about 0.1 eV for each Cu atom in our test against measurement. So it makes Cu₂O unstable against CuO and Cu, though the real one is stable.", "r²SCAN puts Cu's and Ag's filled d levels too high, so such a compound's gap is typically 0.8 to 1.5 eV too narrow, and can close."], "caution": "Some of these results are doubtful; see the notes after them.", "values": {"net_doping_per_cm3": [1e+18, 1e+19, 1e+20, 1e+21], "seebeck_coefficient_microvolt_per_K": {"300 K": [727, 529, 330, 134], "600 K": [612, 574, 377, 176], "900 K": [-319, 41, 380, 192]}, "seebeck_coefficient_with_scattering_by_density_of_states_microvolt_per_K": {"300 K": [704, 506, 308, 112], "600 K": [449, 551, 356, 155], "900 K": [-386, -103, 357, 178]}, "seebeck_coefficient_by_axis_microvolt_per_K": {"best conducting": {"300 K": [725, 526, 328, 132], "600 K": [647, 572, 375, 175], "900 K": [-320, 93, 384, 192]}, "second": {"300 K": [730, 532, 333, 133], "600 K": [654, 573, 376, 173], "900 K": [-416, 129, 381, 190]}, "third": {"300 K": [734, 536, 338, 147], "600 K": [274, 584, 392, 192], "900 K": [-159, -258, 351, 203]}}, "conductivity_over_relaxation_time_1e18_per_ohm_m_s": {"300 K": [0.0054, 0.054, 0.53, 4.9], "600 K": [0.0045, 0.04, 0.4, 3.6], "900 K": [0.073, 0.064, 0.3, 2.7]}, "conductivity_over_relaxation_time_by_axis_1e18_per_ohm_m_s": {"best conducting": {"300 K": [0.0095, 0.095, 0.94, 8.7], "600 K": [0.0077, 0.07, 0.69, 6.3], "900 K": [0.11, 0.1, 0.52, 4.7]}, "second": {"300 K": [0.0055, 0.055, 0.54, 5.1], "600 K": [0.0045, 0.041, 0.41, 3.7], "900 K": [0.068, 0.059, 0.31, 2.8]}, "third": {"300 K": [0.0011, 0.011, 0.11, 1.1], "600 K": [0.0014, 0.0095, 0.094, 0.89], "900 K": [0.041, 0.035, 0.079, 0.7]}}, "undoped_seebeck_coefficient_microvolt_per_K": {"600 K": -489, "900 K": -353}, "undoped_seebeck_coefficient_with_scattering_by_density_of_states_microvolt_per_K": {"600 K": -615, "900 K": -407}, "undoped_seebeck_coefficient_by_axis_microvolt_per_K": {"best conducting": {"600 K": -466, "900 K": -357}, "second": {"600 K": -637, "900 K": -448}, "third": {"600 K": -274, "900 K": -179}}, "undoped_conductivity_over_relaxation_time_1e18_per_ohm_m_s": {"600 K": 0.003, "900 K": 0.076}, "undoped_conductivity_over_relaxation_time_by_axis_1e18_per_ohm_m_s": {"best conducting": {"600 K": 0.0046, "900 K": 0.11}, "second": {"600 K": 0.003, "900 K": 0.072}, "third": {"600 K": 0.0015, "900 K": 0.042}}, "undoped_carriers_of_each_sign_per_cm3": {"600 K": 1.7e+17, "900 K": 5.7e+18}, "fermi_level_below_the_valence_band_top_eV": {"300 K": [-0.16, -0.1, -0.04, 0.03], "600 K": [-0.37, -0.26, -0.14, 0.0], "900 K": [-0.46, -0.41, -0.25, -0.06]}, "conductivity_mass_in_electron_masses": {"300 K": [5.3, 5.3, 5.3, 5.7], "600 K": [7.0, 7.0, 7.1, 7.8], "900 K": [9.4, 9.4, 9.5, 10]}, "seebeck_mass_in_electron_masses": {"300 K": [6.1, 6.1, 6.0, 5.2], "600 K": [4.4, 4.4, 4.3, 3.9], "900 K": [3.4, 3.4, 3.3, 3.0]}, "highest_power_factor_over_relaxation_time_1e10_W_per_m_K2_s": {"300 K": 9.6, "600 K": 11, "900 K": 10}, "doping_at_that_power_factor_per_cm3": {"300 K": 6e+20, "600 K": 8e+20, "900 K": 9e+20}, "seebeck_coefficient_at_that_power_factor_microvolt_per_K": {"300 K": 179, "600 K": 193, "900 K": 199}, "gap_of_these_bands_eV": 0.88}, "structure": {"cell": {"a": 4.985, "b": 6.056, "c": 6.143, "alpha": 110.06, "beta": 92.56, "gamma": 112.6}, "sites": [["Bi", "1a", 0, 0, 0], ["Cu", "1a", 0.4731, 0.9831, 0.4766], ["Mo", "1a", 0.2372, 0.4673, 0.6696], ["Mo", "1a", 0.7626, 0.5329, 0.3332], ["O", "1a", -0.0066, 0.2525, 0.7798], ["O", "1a", 0.0201, 0.753, 0.2311], ["O", "1a", 0.0374, 0.6939, 0.6668], ["O", "1a", 0.4496, 0.2918, 0.5222], ["O", "1a", 0.4982, 0.7246, 0.9261], ["O", "1a", 0.5091, 0.2792, 0.0737], ["O", "1a", 0.5495, 0.7091, 0.4764], ["O", "1a", 0.961, 0.3069, 0.3402]], "relaxed_in": "r²SCAN", "starting_structure": "a calculated one from the Alexandria database"}, "ground_state": {"method": "r²SCAN", "program": "dft", "energy_above_hull_meV_per_atom": 14, "magnetic_order": "none"}, "notes_on_the_results": {"notes": ["The undoped crystal's own electrons and holes change the coefficient by 10 μV/K or more up to 10¹⁸ per cm³ at 600 K and up to 10²⁰ at 900 K, and the second set's often at heavier doping and lower temperature too. Those values, of which some even have their sign reversed, hang on the gap, and on giving electrons and holes the same relaxation time. r²SCAN usually makes a gap too narrow. HSE06 gives these bands a gap of 1.65 eV.", "The holes are so heavy that they may hop rather than move in bands, which the calculation assumes.", "The bands have a gap of 0.88 eV, against a gap of 0.98 eV without spin–orbit coupling.", "Within 0.3 eV of their top, the valence bands have maxima at the zone-boundary point k = (0.5, −0.5, 0.5) (one valley). Here k is in the reciprocal axes of the conventional cell. Valleys with a barrier of under 15 meV between them count as one.", "The undoped values hang on the gap, and the coefficient above all on the assumption that electrons and holes have the same relaxation time. At 300 K the gap is too wide for the sums to give them."]}, "run_times": {"this_property": ["r²SCAN+SOC single point with band energies, 3 runs (12 atoms, 120 k-points): from 31 s (bands at 14 k-points) to 91 s (bands at 128 k-points) on 16 vCPUs (Intel Xeon), summing to 3.3 min.", "BoltzTraP2, band interpolation and Boltzmann transport (12 atoms, 22 bands, 405 irreducible k-points): 16 s on 4 vCPUs (AMD EPYC).", "BoltzTraP2, band interpolation and search for valleys (12 atoms, 22 bands, 405 irreducible k-points): 7 s on 4 vCPUs (AMD EPYC).", "Together these used 55 vCPU-minutes."]}}